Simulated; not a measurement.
{"series": "Ions by the loss of CO from MCp(CO)(OH2), in the gas", "what_changes": "the central atom, M", "about": "These values are gathered from the members' own records, and the series may have further members that aren't given here. A pair of members is compared in the methods that have both. The methods disagree on it if two put it in opposite orders, each by more than any stated margin, and it's otherwise too close to tell if one is within that margin. Signs are counted likewise. A percentage is null where the mean size is within the margin. Agreement between methods doesn't show that they're right.", "quantities": [{"quantity": "the threshold at 0 K of dissociative ionisation, in eV", "methods_and_checks": ["A threshold is the least energy that an electron has to bring for the parts at rest, with no barrier or resonance calculated, and a negative one means that the step gives out energy. Single points in PySCF, in a triple-zeta basis with diffuse functions (quadruple zeta for CCSD(T)), on ωB97X-D3(BJ) structures, with a shared spin–orbit shift and, unless the value is vertical, zero-point energy. A member may never have been made. Each ion has the lowest form that any start reached. Other isomers weren't searched for, and may lie lower. The check that follows covers only the members that are marked as within it. On 16 measured thresholds of dissociative ionisation (of halomethanes, three hydrides and three carbonyls), ωB97M-V is off by a mean of 0.25 eV (2.1%), which passes the limit of 3% that was set beforehand, as do its trends."], "members": [{"member": "e⁻ + MnCp(CO)(OH2) → MnCp(OH2)⁺ + CO + 2 e⁻", "note": "The methods disagree on the spin of MnCp(CO)(OH2): the triplet is lower in r²SCAN-D4, by up to 0.25 eV. The relaxed MnCp(CO)(OH2) is taken as the quintet in every method. In the reference determinant of B2GP-PLYP-D3(BJ), MnCp(CO)(OH2) is a mixture of spins (⟨S²⟩ is 6.77, against 6.00 for a pure quintet), which makes B2GP-PLYP-D3(BJ) less sure.", "ωB97M-V": 5.89, "PBE0-D3(BJ)": 6.09, "r²SCAN-D4": 6.42, "B2GP-PLYP-D3(BJ)": 5.68}, {"member": "e⁻ + CoCp(CO)(OH2) → CoCp(OH2)⁺ + CO + 2 e⁻", "note": "The methods disagree on the spin of CoCp(CO)(OH2): the singlet is lower in B2GP-PLYP-D3(BJ), by up to 0.37 eV. The relaxed CoCp(CO)(OH2) is taken as the triplet in every method. In the reference determinant of B2GP-PLYP-D3(BJ), CoCp(CO)(OH2) is a mixture of spins (⟨S²⟩ is 2.46, against 2.00 for a pure triplet), which makes B2GP-PLYP-D3(BJ) less sure.", "ωB97M-V": 7.11, "PBE0-D3(BJ)": 7.34, "r²SCAN-D4": 7.86, "B2GP-PLYP-D3(BJ)": 7.13}, {"member": "e⁻ + RhCp(CO)(OH2) → RhCp(OH2)⁺ + CO + 2 e⁻", "ωB97M-V": 7.74, "PBE0-D3(BJ)": 8.03, "r²SCAN-D4": 8.29, "B2GP-PLYP-D3(BJ)": 8.19}, {"member": "e⁻ + IrCp(CO)(OH2) → IrCp(OH2)⁺ + CO + 2 e⁻", "note": "ωB97M-V lies 0.33 eV outside the other functionals' range for this value, so the main value is unsure. In smaller compounds of transition metals where it did so, CCSD(T) usually lay towards the others.", "ωB97M-V": 8.38, "PBE0-D3(BJ)": 8.7, "r²SCAN-D4": 8.86, "B2GP-PLYP-D3(BJ)": 8.75}], "agreement": {"margin": 0.05, "all methods": {"on_each_member's_sign": {"agree": 4, "disagree": 0}, "on_each_pair's_order": {"agree": 6, "disagree": 0}}, "PBE0-D3(BJ) against ωB97M-V": {"on_each_member's_sign": {"agree": 4, "disagree": 0}, "on_each_pair's_order": {"agree": 6, "disagree": 0}, "mean_difference": 0.26, "mean_absolute_difference_as_percent_of_the_mean_size": 3.6, "mean_absolute_difference_in_changes_between_members_as_percent_of_their_mean_size": 5.2}, "r²SCAN-D4 against ωB97M-V": {"on_each_member's_sign": {"agree": 4, "disagree": 0}, "on_each_pair's_order": {"agree": 6, "disagree": 0}, "mean_difference": 0.577, "mean_absolute_difference_as_percent_of_the_mean_size": 7.9, "mean_absolute_difference_in_changes_between_members_as_percent_of_their_mean_size": 10.2}, "B2GP-PLYP-D3(BJ) against ωB97M-V": {"on_each_member's_sign": {"agree": 4, "disagree": 0}, "on_each_pair's_order": {"agree": 6, "disagree": 0}, "mean_difference": 0.157, "mean_absolute_difference_as_percent_of_the_mean_size": 3.6, "mean_absolute_difference_in_changes_between_members_as_percent_of_their_mean_size": 28.8}}}, {"quantity": "the threshold at 0 K of dissociative attachment, with the electron on what remains, in eV", "methods_and_checks": ["A threshold is the least energy that an electron has to bring for the parts at rest, with no barrier or resonance calculated, and a negative one means that the step gives out energy. Single points in PySCF, in a triple-zeta basis with diffuse functions (quadruple zeta for CCSD(T)), on ωB97X-D3(BJ) structures, with a shared spin–orbit shift and, unless the value is vertical, zero-point energy. A member may never have been made. Each ion has the lowest form that any start reached. Other isomers weren't searched for, and may lie lower. Thresholds of attachment aren't checked against measurements."], "members": [{"member": "e⁻ + MnCp(CO)(OH2) → MnCp(OH2)⁻ (as loosely held pieces) + CO", "note": "MnCp(OH2)⁻ has 1 stretched or broken Mn–O bond (3.76 Å). Without the long bond, its pieces are C5H5Mn (Hirshfeld charge -0.82) and OH2 (Hirshfeld charge -0.18). So this value isn't comparable with an intact ion's. The methods disagree on the spin of MnCp(CO)(OH2): the triplet is lower in r²SCAN-D4, by up to 0.25 eV. The relaxed MnCp(CO)(OH2) is taken as the quintet in every method. The methods disagree on the spin of MnCp(OH2)⁻: the doublet is lower in r²SCAN-D4, by up to 0.26 eV. The relaxed MnCp(OH2)⁻ is taken as the sextet in every method. Its own record has more doubts.", "ωB97M-V": -0.14, "PBE0-D3(BJ)": 0.13, "r²SCAN-D4": 0.66, "B2GP-PLYP-D3(BJ)": -0.45}, {"member": "e⁻ + CoCp(CO)(OH2) → CoCp(OH2)⁻ (rearranged) + CO", "note": "CoCp(OH2)⁻ has 1 stretched or broken O–H bond (2.46 Å) and 1 new Co–H contact at a bonding distance (1.51 Å). So this value isn't comparable with an intact ion's. The methods disagree on the spin of CoCp(CO)(OH2): the singlet is lower in B2GP-PLYP-D3(BJ), by up to 0.37 eV. The relaxed CoCp(CO)(OH2) is taken as the triplet in every method. In the reference determinant of B2GP-PLYP-D3(BJ), CoCp(CO)(OH2) is a mixture of spins (⟨S²⟩ is 2.46, against 2.00 for a pure triplet), which makes B2GP-PLYP-D3(BJ) less sure. Its own record has more doubts.", "ωB97M-V": -0.11, "PBE0-D3(BJ)": 0.29, "r²SCAN-D4": 0.21, "B2GP-PLYP-D3(BJ)": 0.13}, {"member": "e⁻ + RhCp(CO)(OH2) → RhCp(OH2)⁻ (as loosely held pieces) + CO", "note": "RhCp(OH2)⁻ has 1 stretched or broken Rh–O bond (3.46 Å). Without the long bond, its pieces are C5H5Rh (Hirshfeld charge -0.86) and OH2 (Hirshfeld charge -0.14). So this value isn't comparable with an intact ion's.", "ωB97M-V": 1.55, "PBE0-D3(BJ)": 1.72, "r²SCAN-D4": 1.94, "B2GP-PLYP-D3(BJ)": 2.08}, {"member": "e⁻ + IrCp(CO)(OH2) → IrCp(OH2)⁻ (as loosely held pieces) + CO", "note": "IrCp(OH2)⁻ has 1 stretched or broken Ir–O bond (3.46 Å). Without the long bond, its pieces are C5H5Ir (Hirshfeld charge -0.85) and OH2 (Hirshfeld charge -0.15). So this value isn't comparable with an intact ion's.", "ωB97M-V": 2.05, "PBE0-D3(BJ)": 2.32, "r²SCAN-D4": 2.35, "B2GP-PLYP-D3(BJ)": 2.48}], "agreement": {"margin": 0.05, "all methods": {"on_each_member's_sign": {"agree": 2, "disagree": 2}, "on_each_pair's_order": {"agree": 5, "disagree": 1}}, "PBE0-D3(BJ) against ωB97M-V": {"on_each_member's_sign": {"agree": 2, "disagree": 2}, "on_each_pair's_order": {"agree": 5, "disagree": 0, "too_close_to_tell": 1}, "mean_difference": 0.277, "mean_absolute_difference_as_percent_of_the_mean_size": 28.8, "mean_absolute_difference_in_changes_between_members_as_percent_of_their_mean_size": 8.4}, "r²SCAN-D4 against ωB97M-V": {"on_each_member's_sign": {"agree": 2, "disagree": 2}, "on_each_pair's_order": {"agree": 5, "disagree": 0, "too_close_to_tell": 1}, "mean_difference": 0.453, "mean_absolute_difference_as_percent_of_the_mean_size": 47.0, "mean_absolute_difference_in_changes_between_members_as_percent_of_their_mean_size": 19.1}, "B2GP-PLYP-D3(BJ) against ωB97M-V": {"on_each_member's_sign": {"agree": 3, "disagree": 1}, "on_each_pair's_order": {"agree": 5, "disagree": 0, "too_close_to_tell": 1}, "mean_difference": 0.223, "mean_absolute_difference_as_percent_of_the_mean_size": 39.2, "mean_absolute_difference_in_changes_between_members_as_percent_of_their_mean_size": 32.9}}}]}